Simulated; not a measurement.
{"formula": "CaFeF5", "space_group": "P2_1/c", "property": "surface energy and band edges", "of": {"face": "(0 0 1)", "termination": "half a plane of F, with F at 0.37 Å, Fe at 0.69 Å, F at 0.96 Å, F at 1.14 Å, F at 1.34 Å, 2 Ca at 1.76 Å, F at 2.18 Å, F at 2.39 Å, F at 2.56 Å, Fe at 2.83 Å, F at 3.16 Å, 2 F at 3.55 Å and F at 3.94 Å beneath it as cut"}, "method": {"name": "r²SCAN+U (U = 2.5 eV on Fe) on a slab, with HSE06 for the band edges that are marked so", "program": "dft", "known_error": "Magnets with a gap are untested, and on ten faces of other crystals ionisation energies were on average 0.8 eV too low in r²SCAN and 0.4 eV off in HSE06, and up to 1.7 and 1.1 too low. No slab in those tests had a U."}, "notes": ["The slab was started in the crystal's magnetic order, and no other was tried at the face.", "The band edges are the crystal's own, and leave out the face's states in the gap.", "The moments are sizes, for each element's outermost atoms, however deep those lie. Each is within a sphere whose radius is about 0.4 of its atom's shortest bond, so a change in that bond at the face changes the value by that alone.", "The cut leaves half of one plane on each side, and a face that ends in a whole plane can have very different values.", "The cut breaks 7.2 Ca–F (2.30 to 2.40 Å) and 3.6 Fe–F (1.98 Å) bonds per nm², for the two new faces together.", "With a U, the d or f electrons at a face may have several states, and no other was sought.", "The slab is bare and stoichiometric. A learned potential (PET-OMat) chose its cut and starting positions, from which r²SCAN+U relaxed it, with its middle held. A reconstruction may have been missed.", "The remaining notes are on the crystal's structure and ground state.", "In our tests on five chlorides and bromides, the gap in r²SCAN with a U was up to 1.5 eV too narrow. We have tested no fluoride, whose gap may be several eV too narrow.", "r²SCAN+U can choose the wrong magnetic order, or give one to a crystal that really has none."], "structure": {"cell": {"a": 5.494, "b": 10.118, "c": 7.601, "beta": 109.79}, "sites": [["Ca", "4e", 0.0308, 0.02, 0.2549], ["Fe", "4e", 0.3934, 0.2457, 0.6], ["F", "4e", 0.104, 0.1196, 0.5551], ["F", "4e", 0.1434, 0.1117, 0.0037], ["F", "4e", 0.3254, 0.64, 0.3615], ["F", "4e", 0.3467, 0.2023, 0.3371], ["F", "4e", 0.3867, 0.6004, 0.8089]], "relaxed_in": "r²SCAN+U (U = 2.5 eV on Fe)", "starting_structure": "a measured one from the Crystallography Open Database", "slab": {"atoms": 84, "thickness_A": 21.5, "surface_cell": {"a": 5.49, "b": 10.12, "gamma": 90.0}}}, "values": {"surface_energy_J_per_m2": 0.48, "ionisation_energy_eV": 8.55, "electron_affinity_eV": 4.8, "ionisation_energy_hse06_eV": 9.52, "electron_affinity_hse06_eV": 4.42, "gap_at_face_eV": 3.31, "filled_surface_states_above_valence_top_eV": 0.34, "empty_surface_states_below_conduction_bottom_eV": 0.1, "tensile_surface_stress_averaged_over_directions_N_per_m": 0.4, "outer_atoms_move_out_from_slab_middle_A": {"F": -0.09}, "moment_within_spheres_of_topmost_atoms_μB": {"Fe": 3.99}, "their_moment_within_spheres_in_the_crystal_μB": {"Fe": 4.03}}, "ground_state": {"method": "r²SCAN+U", "program": "dft", "energy_above_hull_meV_per_atom": 15, "magnetic_order": "antiferromagnetic"}, "run_times": {"this_property": ["The learned potential PET-OMat, first guess at the structure, which DFT may not use (28 atoms): 8 s on 4 vCPUs (Intel Xeon).", "The learned potential PET-OMat, screening and relaxations of candidate slabs, 6 runs: from 8 s (at most 96 atoms) to 11 min (at most 96 atoms, 12 faces) on 16 vCPUs, summing to 24 min.", "r²SCAN+U relaxation in a fixed cell, 2 runs (spin-polarised, cell with vacuum): 53 s (56 atoms, 6 k-points, 5 steps) and 3.9 min (168 atoms, 2 k-points, 7 steps) on 16 vCPUs (AMD EPYC).", "r²SCAN+U single point, 2 runs (spin-polarised, cell with vacuum): 29 s (56 atoms, 8 k-points) and 97 s (168 atoms, 2 k-points) on 16 vCPUs (AMD EPYC).", "r²SCAN+U single point, 2 runs (28 atoms, spin-polarised): 49 s (26 k-points) and 2.3 min (32 k-points) on 4 vCPUs.", "r²SCAN+U relaxation in a fixed cell, 5 runs (spin-polarised, cell with vacuum): from 82 s (56 atoms, 9 k-points, 6 steps) to 8.3 min (252 atoms, 2 k-points, 6 steps) on 16 vCPUs (AMD EPYC), summing to 22 min.", "r²SCAN+U single point, 9 runs (spin-polarised): from 15 s (28 atoms, 36 k-points) to 4.5 min (252 atoms, 2 k-points, cell with vacuum) on 16 vCPUs (AMD EPYC), summing to 17 min.", "r²SCAN+U single point with band energies, 4 runs (spin-polarised): from 16 s (28 atoms, 24 k-points, bands at 1 k-point) to 18 min (252 atoms, 2 k-points, bands at 10 k-points, cell with vacuum) on 16 vCPUs (AMD EPYC), summing to 39 min.", "r²SCAN+U single point with band energies (28 atoms, 12 k-points, bands at 1 k-point, spin-polarised): 29 s on 4 vCPUs (AMD EPYC).", "HSE06 single point with band energies (28 atoms, 12 k-points, bands at 3 k-points, spin-polarised): 78 s on 16 vCPUs (AMD EPYC).", "HSE06 single point, 3 runs (spin-polarised, cell with vacuum): from 3.4 min (56 atoms, 6 k-points) to 16 min (168 atoms, 2 k-points) on 16 vCPUs (AMD EPYC), summing to 34 min.", "Together these used 39 vCPU-hours.", "These runs were for 4 cuts of its faces together."]}}